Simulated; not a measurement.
{"formula": "Mg5InAl", "space_group": "C2/c", "property": "electric field gradients and quadrupole couplings", "method": {"name": "r²SCAN", "program": "dft", "known_error": "In our tests on 74 crystals, 83 quadrupole couplings of various elements lay typically 10% from the measured ones, and within 25% four times in five, though small ones can be far off."}, "notes": ["The gradients are for atoms at rest. Vzz is the tensor's principal value of largest size. A coupling is the size of eQVzz/h, for the isotope's tabulated quadrupole moment Q (Stone, IAEA, INDC(NDS)-0833, 2021). A site's number counts its element's sites in the structure's order.", "Spin–orbit coupling is left out, which can move the gradients at and beside In. In our tests it moved some heavy elements' by next to nothing, and Bi's in Bi₂Se₃ by over half."], "caution": "Some of these results are doubtful; see the notes after them.", "values": {"sites": {"Mg1": {"Vzz_1e21_V_per_m2": 0.53, "asymmetry": 0.02, "isotope": "25Mg", "quadrupole_coupling_size_MHz": 2.53, "highest_NQR_line_MHz": 0.76}, "Mg2": {"Vzz_1e21_V_per_m2": 0.53, "asymmetry": 0.72, "isotope": "25Mg", "quadrupole_coupling_size_MHz": 2.57, "highest_NQR_line_MHz": 0.712}, "Mg3": {"Vzz_1e21_V_per_m2": 0.76, "asymmetry": 0.08, "isotope": "25Mg", "quadrupole_coupling_size_MHz": 3.64, "highest_NQR_line_MHz": 1.09}, "In": {"Vzz_1e21_V_per_m2": 13.9, "asymmetry": 0.36, "isotope": "115In", "quadrupole_coupling_size_MHz": 259, "highest_NQR_line_MHz": 42.8}, "Al": {"Vzz_1e21_V_per_m2": 2.82, "asymmetry": 0.2, "Vzz_axis": "at 90° to its shortest bond (to Mg)", "isotope": "27Al", "quadrupole_coupling_size_MHz": 10.0, "highest_NQR_line_MHz": 2.98}}}, "structure": {"cell": {"a": 7.709, "b": 8.273, "c": 10.246, "beta": 107.91}, "sites": [["Mg", "4e", 0, 0.1503, 0.25], ["Mg", "8f", 0.1103, 0.3514, 0.5338], ["Mg", "8f", 0.203, 0.1944, 0.8386], ["In", "4a", 0, 0, 0], ["Al", "4e", 0, 0.495, 0.25]], "relaxed_in": "r²SCAN", "starting_structure": "a calculated one from the Alexandria database"}, "ground_state": {"method": "r²SCAN", "program": "dft", "energy_above_hull_meV_per_atom": 94, "magnetic_order": "none"}, "notes_on_the_results": {"notes": ["By Löwdin's projections, Al's p orbital along the axis of Vzz holds 0.93 electrons, and the two across it 1.25 each on average. These counts move charge from anions to cations, so they compare only between sites with like neighbours, and to about 0.03 electron. In our tests such counts followed large changes of a gradient, but not always those of about 10%.", "At Mg1, Mg2, Mg3 and In, a coarser mesh of k-points may change the gradient by up to a quarter, or by 0.04 × 10²¹ V/m² where it is small."]}, "run_times": {"this_property": ["r²SCAN single point with electric field gradients, 2 runs (14 atoms): 12 s (300 k-points) and 26 s (726 k-points) on 16 vCPUs (Intel Xeon).", "r²SCAN single point (14 atoms, 300 k-points): 10 s on 16 vCPUs (AMD EPYC).", "Together these used 13 vCPU-minutes."]}}